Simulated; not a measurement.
{"film": "amorphous In–Ga–Zn oxide (In:Ga:Zn = 5:1:3)", "defect": "one H in an oxygen vacancy", "method": "Plane-wave PAW DFT in VASP 6.6.1, with the potentials In_d, Ga_d_GW, Zn, O and H, at 450 eV, in a periodic amorphous cell of about 72 metal atoms, made self-consistent at the one k-point (¼, ¼, ¼). Each run begins with a rough one in PBEsol, which in a charged cell gives a BRMIX warning, as it starts from neutral atoms. Every run is a single point at a structure that r²SCAN relaxed in our DFT code, in a cell that a learned potential had quenched. A defect's structure is a minimum from a search about one site. It needn't be the lowest there, nor its charge the stable one. The cell has one defect for about 100 O, and a uniform background cancels any charge. Its O are matched to the perfect film's by the least movement, which also names any vacant site, and a distance from the defect is from the nearest of that site and its H. r²SCAN and LAK are meta-GGAs, and HSE06 is a screened hybrid. A quadrupole coupling, as NMR sees it, is C_Q = eQV_zz/h, where V_zz is the largest principal value in size of the electric field gradient at the nucleus, with the atoms at rest and no spin. η is that tensor's asymmetry, from 0 to 1, and near 1 the sign of C_Q means little. Q is 2.85783 for ²H, −25.58 for ¹⁷O, 772 for ¹¹⁵In, 107 for ⁷¹Ga and 122 for ⁶⁷Zn, in mb (Pyykkö, Mol. Phys. 116, 1328, 2018), the last good to 8%. The cores are frozen, so their polarisation is left out. The atoms described are any H, any hydroxyl's O, the nearest metal to any H on metal and, where electrons are trapped, the nearby metal or pair of metals whose spheres gain most s electrons in r²SCAN. Beside an H, those must also match the metals that hold the electrons in our DFT code. If that leaves no O or no metal, the most changed one is added, which is that within 4 Å whose 1s level the defect moves most, up or down. In, Ga and Zn count as bonded to O within 2.65, 2.35 and 2.5 Å, and to H within 2.45, 2.2 and 2.25, and H to O within 1.3.", "film's_making": "The film is modelled by 6 cubic, periodic and stoichiometric cells of 168 atoms, with no surface and no hydrogen of their own. A learned potential cooled each from a melt, at 10 K/ps from 1,900 to 700 K, at no pressure. 2 more of this film's cells were dropped for beginning to crystallise. r²SCAN relaxed the cells to zero pressure, though a cube keeps a shear stress of about 1 GPa, and aged them: it put a vacancy (neutral, and +2) or a proton at each O, or a hydride beside each metal atom, relaxed, undid that and relaxed again, and kept any form that was over 0.04 eV lower with no O–O or metal–metal bond. A wider search can still find lower ones. A sputtered or ALD film isn't made so, and its structure may differ.", "known_errors": "Against PySCF's r²SCAN with all electrons in 11 small molecules, the gradients at In, Ga and Zn were on average 10 to 12% too small with the usual potentials, and 2 to 4% with semicore ones, which free the next s and p shells. With either they were about 4% too small at O, and 3% too large at H. In four cells of amorphous InGaZnO₄, semicore potentials raised In's by 10%, Ga's by 9% and Zn's by 4%. No value here is corrected for that. In five defects' cells with the usual potentials, a cutoff of 600 eV or four k-points moved an element's in r²SCAN by under 1% on average. No larger cell was tried, and no second code has repeated a film.", "lab_check": "Against seven measured couplings of Zn, Ga and O in crystalline oxides and hydroxides, r²SCAN's median miss was 20%, which misses our bar of 15%, LAK's 20% and HSE06's 18%. r²SCAN's were 20 to 26% too small at three Ga, 43% at the one Zn, and up to 17% too large at three O. With semicore potentials, which we tried afterwards, its median miss was 18%. We found none at In or H, or in a film.", "series": "Quadrupole couplings: single H atoms in oxygen vacancies in amorphous In–Ga–Zn oxide (In:Ga:Zn = 5:1:3)", "cell": {"name": "cell 6, site 143, from a later search", "atoms_with_no_defect": "In40 Ga8 Zn24 O96", "side_Å": 12.89, "film's_density_g/cm³": 6.31}, "charge": "−1", "hydrogen_is": "H on metal", "metals_about_the_vacant_site_in_the_perfect_film": "In2Zn2", "atoms_within_4_Å_of_the_defect_or_described_below,_by_their_numbers_in_this_cell,_xyz_in_Å": "the vacant site: 0.96 0.61 1.26; H 167: 0.00 0.00 0.00; In 19: 1.86 -0.44 2.05; Zn 55: -1.13 0.16 1.18; Zn 64: -0.21 0.05 -1.71; In 39: 1.02 2.25 2.43; O 90: -0.52 -0.87 2.73; O 141: -0.80 -1.87 -1.64; O 96: 0.06 2.11 -1.74; O 147: 3.74 -0.13 0.75; O 142: -1.70 2.00 1.37; O 144: -2.31 0.54 -1.80; O 161: 2.40 -1.16 -1.37; O 103: 1.70 -2.31 0.98; O 101: -2.76 -0.92 0.96; In 13: -2.01 2.32 -0.72; In 12: 0.97 -2.86 -1.02; O 74: 1.74 3.93 1.03; O 162: -0.22 1.72 4.27; In 2: -2.84 -1.73 -1.13; Zn 69: 1.11 3.45 -0.83; O 125: 3.54 -0.61 3.35; Ga 47: -0.61 -0.09 4.37; O 83: 2.46 2.45 3.93; O 105: 0.73 0.01 -3.55; In 23: 3.72 0.66 -1.21; O 120: 3.10 2.67 -1.05; O 164: 0.01 4.03 2.86; Zn 70: -2.00 -2.23 2.55", "about_this_form": ["Its H is bonded as at charge +1, and metals nearby trap the two further electrons. Except in Ga-rich films with no In, such forms nearly always lie over their site's form at +1 in HSE06, even with the Fermi level at the conduction edge."], "nuclei": [{"nucleus": "²H of atom 167", "is": "an H on metal", "neighbours_(and_how_many_O_each_metal_has)": "Zn at 1.64 Å (3 O), Zn at 1.73 Å (4 O); nearest O at 2.61 and 2.74 Å", "C_Q_MHz": {"r²SCAN": 0.065, "LAK": 0.067, "HSE06": 0.068}, "η": {"r²SCAN": 0.37, "LAK": 0.37, "HSE06": 0.37}}, {"nucleus": "¹⁷O of atom 120", "is": "the most changed O within 4 Å", "neighbours_(and_how_many_O_each_metal_has)": "Zn at 2.00 Å (4 O), In at 2.11 Å (5 O), Zn at 2.15 Å (4 O), In at 2.22 Å (5 O)", "from_the_defect_Å": 3.76, "in_the_perfect_film": "Zn at 1.95 Å (4 O), In at 2.06 Å (5 O), In at 2.12 Å (5 O)", "moved_from_there_Å": 0.22, "in_the_perfect_film_in_r²SCAN": {"C_Q_MHz": 4.57, "η": 0.53}, "C_Q_MHz": {"r²SCAN": 2.7, "LAK": 2.51, "HSE06": 2.88}, "η": {"r²SCAN": 0.86, "LAK": 0.87, "HSE06": 0.88}}, {"nucleus": "⁶⁷Zn of atom 55", "is": "the nearest metal to an H on metal", "neighbours": "O at 1.94, 1.96 and 1.97 Å; H at 1.64 Å; nearest metal Zn at 2.89 Å", "from_the_defect_Å": 1.64, "in_the_perfect_film": "O at 1.97, 1.99, 2.00, 2.12 and 2.26 Å; nearest metal Zn at 2.81 Å", "moved_from_there_Å": 0.19, "in_the_perfect_film_in_r²SCAN": {"C_Q_MHz": 22.4, "η": 0.29}, "C_Q_MHz": {"r²SCAN": 10.4, "LAK": 10.6, "HSE06": 10.7}, "η": {"r²SCAN": 0.24, "LAK": 0.22, "HSE06": 0.26}}, {"nucleus": "¹¹⁵In of atom 19", "is": "a metal with a share of the trapped electrons", "neighbours": "O at 2.13, 2.17, 2.31 and 2.51 Å; nearest metal In at 2.84 Å", "from_the_defect_Å": 1.59, "in_the_perfect_film": "O at 2.07, 2.11, 2.17, 2.19 and 2.29 Å; nearest metal Ga at 3.17 Å", "moved_from_there_Å": 0.78, "s_electrons_gained_in_r²SCAN": 0.12, "in_the_perfect_film_in_r²SCAN": {"C_Q_MHz": -201, "η": 0.84}, "C_Q_MHz": {"r²SCAN": 279, "LAK": 285, "HSE06": 297}, "η": {"r²SCAN": 0.74, "LAK": 0.82, "HSE06": 0.76}}, {"nucleus": "¹¹⁵In of atom 39", "is": "a metal with a share of the trapped electrons", "neighbours": "O at 2.09, 2.09, 2.29 and 2.30 Å; nearest metal In at 2.84 Å", "from_the_defect_Å": 2.01, "in_the_perfect_film": "O at 2.06, 2.08, 2.08, 2.15 and 2.22 Å; nearest metal Zn at 3.20 Å", "moved_from_there_Å": 0.18, "s_electrons_gained_in_r²SCAN": 0.12, "in_the_perfect_film_in_r²SCAN": {"C_Q_MHz": -178, "η": 0.66}, "C_Q_MHz": {"r²SCAN": -312, "LAK": -328, "HSE06": -330}, "η": {"r²SCAN": 0.48, "LAK": 0.45, "HSE06": 0.46}}], "other_atoms_within_4_Å": {"columns": "the atom (and its neighbours), its distance from the defect in Å, C_Q in MHz in the perfect film in r²SCAN, the same here in r²SCAN, LAK and HSE06, and η here in r²SCAN", "rows": ["Zn 64 (4 O and 1 H, was 4 O) 1.73 -13.5 21.3 22.0 21.8 0.37", "O 90 (InGaZn2) 2.56 2.85 2.25 2.05 2.33 0.81", "O 141 (In2GaZn, was In2Zn2) 2.61 4.09 -1.53 -1.46 -1.65 0.52", "O 96 (InGaZn2, was GaZn2) 2.74 4.11 3.56 3.36 3.74 0.69", "O 147 (In4, was In3) 2.93 4.92 1.49 1.38 1.68 0.43", "O 142 (In2Zn) 2.96 3.03 -3.09 -2.93 -3.18 0.94", "O 144 (In3Zn, was In3) 2.98 5.91 3.31 3.07 3.56 0.42", "O 161 (In4, was In4Zn) 3.00 -2.16 -2.43 -2.32 -2.56 0.74", "O 103 (In4) 3.03 1.76 -2.45 -2.31 -2.57 0.47", "O 101 (InGaZn2) 3.06 -3.66 -3.43 -3.39 -3.47 0.31", "In 13 (6 O, was 5 O) 3.16 356 -325 -323 -343 0.98", "In 12 (6 O, was 5 O) 3.19 291 -213 -210 -224 0.86", "O 74 (In2Zn2) 3.41 2.47 2.67 2.60 2.73 0.07", "O 162 (In3Ga) 3.42 -2.65 -2.76 -2.67 -2.85 0.28", "In 2 (6 O) 3.52 97 -201 -200 -212 0.33", "Zn 69 (4 O) 3.53 -24.4 28.1 28.8 28.6 0.68", "O 125 (In4) 3.54 -3.55 -2.61 -2.38 -2.74 0.95", "Ga 47 (4 O, was 5 O) 3.56 10.6 11.1 11.1 11.5 0.65", "O 83 (In3) 3.57 4.16 4.47 4.02 4.78 0.10", "O 105 (InGa2Zn, was InGa2) 3.63 -4.77 -3.51 -3.38 -3.66 0.91", "In 23 (5 O) 3.71 -148 86 85 90 0.98", "O 164 (In2Zn2) 3.88 -1.93 -1.76 -1.58 1.94 0.98", "Zn 70 (4 O) 3.93 26.2 27.5 28.2 28.2 0.80"]}, "run_times": ["r²SCAN ground state, with core levels and field gradients, in VASP, 2 runs (168 atoms): 566 to 766 s each on 16 vCPUs (AMD EPYC, Intel Xeon).", "LAK ground state, with core levels and field gradients, in VASP (168 atoms): 714 s on 16 vCPUs (Intel Xeon).", "HSE06 ground state, with core levels and field gradients, in VASP (168 atoms): 3,527 s on 16 vCPUs (Intel Xeon)."]}